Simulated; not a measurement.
{"formula": "MgW0.65Mo0.35O4", "space_group": "P2/c", "property": "random alloy", "of": {"alloy": "MgW1-xMoxO4", "x": 0.35}, "method": {"name": "r²SCAN on a special quasirandom cell of 120 atoms, at 0 K and without the entropy of mixing; the gap is HSE06's without spin–orbit coupling, self-consistent on one k-point, plus what a dense mesh adds in the end members, and with degenerate band edges averaged", "program": "The DFT code, and icet 4.0 for the arrangement", "known_error": "In our tests on 35 oxides of early transition metals to which it gave over 4 eV, HSE06's gap was always wider than the measured one, mostly an edge of absorption, by 1.0 eV on average; in 15 alloys, mostly of tetrahedral semiconductors, its bowing was 0.2 eV off on average."}, "notes": ["A point with no name holds a band edge of an end member, and in the alloy may lie on a valley's slope.", "In our tests two codes' mixing energies differed by up to 1.3 meV per atom, which here would be 0.03 eV in the interaction parameter.", "The formation energy is relative to hcp Mg, bcc Mo, bcc W and O₂ molecules.", "Coordinates of k are in the reciprocal axes of the conventional cell."], "caution": "Some of these results are doubtful; see the notes after them.", "structure": {"cell": {"a": 4.687, "b": 5.691, "c": 4.91, "beta": 90.33}, "sites": [["Mg", "2e", 0, 0.1732, 0.25], [{"W": 0.65, "Mo": 0.35}, "2f", 0.5, 0.6849, 0.25], ["O", "4g", 0.2433, 0.1225, 0.5989], ["O", "4g", 0.2839, 0.3927, 0.0621]], "relaxed_in": "r²SCAN", "starting_structure": "one between the relaxed MgWO4 and MgMoO4, both begun in the structure of MgWO4, which is a measured one from the Crystallography Open Database"}, "values": {"band_gap_eV": 4.29, "band_gap_with_spin_orbit_eV": 4.28, "gap_type": null, "valence_top_at": "near k = (0.31, 0, −0.3)", "conduction_bottom_at": "zone-boundary point k = (0, 0.5, 0)", "least_direct_gap_eV": 4.32, "gaps_to_the_conduction_edge_at_other_points_eV": {"near k = (0, 0.34, 0)": 4.35, "near k = (0.26, 0.36, −0.25)": 4.55, "near k = (0.4, 0.29, 0.11)": 4.56, "Γ": 4.56, "near k = (0.5, 0.44, 0)": 4.59}, "bowing_at_this_x_eV": 1.18, "end_members_gaps_in_this_structure_eV": {"MgWO4": 4.87, "MgMoO4": 3.95}, "mixing_energy_meV_per_atom": -0.1, "interaction_parameter_eV_per_shared_site": -0.004, "formation_energy_eV_per_atom": -2.596, "density_g_per_cm3": 6.12, "volume_Å3_per_atom": 10.91, "volume_above_vegards_law_percent": 0.0}, "ground_state": {"method": "r²SCAN", "program": "dft", "energy_above_hull_meV_per_atom": 2}, "notes_on_the_results": {"notes": ["The direct and indirect gaps are too close to tell which is the smaller.", "The structure is the supercell's average, in MgWO4's symmetry, and the atoms lie up to 0.04 Å from its sites. A learned potential took the relaxation's first steps, and DFT finished it."]}, "run_times": {"this_property": ["r²SCAN single point, 3 runs (12 atoms): from 8 s (300 k-points) to 19 s (72 k-points, spin-polarised) on 4 vCPUs, summing to 39 s.", "r²SCAN relaxation (12 atoms, 72 k-points, 7 steps): 10 s on 4 vCPUs (Intel Xeon 6975P-C).", "r²SCAN single point with band energies, 3 runs (12 atoms, 72 k-points): from 5 s (bands at 30 k-points) to 30 s (bands at 163 k-points) on 4 vCPUs, summing to 40 s.", "r²SCAN+SOC single point with band energies (12 atoms, 48 k-points, bands at 14 k-points): 18 s on 4 vCPUs (Intel Xeon Platinum 8488C).", "The learned potential PET-MAD, first guess at the structure, which DFT may not use (12 atoms): 16 s on 4 vCPUs (AMD EPYC).", "r²SCAN single point, 4 runs (12 atoms): from 7 s (80 k-points) to 16 s (300 k-points) on 4 vCPUs, summing to 48 s.", "r²SCAN relaxation (12 atoms, 72 k-points, 6 steps): 18 s on 4 vCPUs (Intel Xeon).", "r²SCAN relaxation (120 atoms, 2×2×2 k-mesh, 7 steps): 1.8 min on 16 vCPUs (Intel Xeon).", "r²SCAN single point with band energies, 2 runs: 9 s (12 atoms, 72 k-points, bands at 139 k-points) and 79 s (120 atoms, 1 k-point, bands at 10 k-points) on 16 vCPUs (Intel Xeon).", "r²SCAN single point with band energies, 4 runs (12 atoms): from 6 s (10 k-points, bands at 8 k-points) to 10 s (72 k-points, bands at 20 k-points) on 4 vCPUs (Intel Xeon), summing to 31 s.", "The learned potential PET-MAD, relaxations of the shaken end members, with the choice of their supercell (120 atoms): 64 s on 4 vCPUs (AMD EPYC).", "HSE06 single point with band energies, 4 runs (12 atoms, bands at 8 k-points): from 11 s (48 k-points) to 20 s (72 k-points) on 16 vCPUs (Intel Xeon), summing to 62 s.", "icet and the learned potential PET-MAD, search for a special quasirandom structure, and its relaxation to start DFT from (120 atoms): 96 s on 4 vCPUs (AMD EPYC).", "r²SCAN+SOC single point with band energies, 2 runs (12 atoms, 10 k-points, bands at 8 k-points): 12 to 13 s each on 4 vCPUs (Intel Xeon).", "HSE06 single point with unfolded bands (120 atoms, 1 k-point, bands at 8 k-points): 79 min on 16 vCPUs (Intel Xeon).", "Together these used 23 vCPU-hours.", "Of these, the runs added for a random alloy's supercell (methods run: r²SCAN, a learned potential, HSE06, r²SCAN+SOC) used 22 vCPU-hours.", "A calculation may also rest on runs that weren't added for it.", "Its runs, timed or not, include those on its pure end members."]}}